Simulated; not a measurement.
{"material": "amorphous Si₃N₄", "defect": "interstitial H", "method": "These results are calculated by density functional theory, in the hybrid HSE06 unless a key names another functional. The film is modelled by 6 periodic cells, with no surface, which were chosen from 32 for a low energy, a wide gap and few dangling bonds. First learned NEP potentials quenched them from the melt at about 20 K/ps and a chosen density, with springs against gas molecules, and the learned PET-MAD-S 1.6 annealed those. r²SCAN then aged each by keeping whichever of over 100 local disturbances lowered it, and r²SCAN+rVV10 relaxed it to zero stress. Plain r²SCAN then relaxed its atoms once more. Each site is a random hollow of a cell. The film only relaxes about the defect, and isn't melted or annealed with it, so an impurity that was there during growth may be bonded otherwise. The search can move the defect by a bond or more, and to another place at each charge. Our plane-wave PAW DFT code relaxed each charge at fixed volume and spin, first in r²SCAN (500 eV) from distorted starts and from the neighbouring charges' structures, and then in HSE06 (450 eV) from the best of those, at Γ. Spin–orbit coupling and zero-point motion are left out. Charged cells have Kumagai and Oba's correction, and vertical levels that of Gake et al., both in our own code, with the film's dielectric constants from perturbation theory in r²SCAN, at Γ in one to three of its cells.", "known_error": "In our tests, mostly on vacancies, H and main-group guests in oxides and nitrides, a site's thermodynamic level in HSE06 moved by 0.05 eV in VASP at the same structures (root mean square), by 0.2 in a cell four times as large, and by 0.2 with 60% more starts, which moved a mean of six sites by 0.1. Most hardly moved, and a few by 1 eV or more. Those starts moved HSE06's vertical levels by 0.4 eV, and formation energies in both HSE06 and r²SCAN by 0.2, apart from two sites in Si₃N₄. Where we compared them, HSE06's gaps of such cells lay from about 1.5 eV under measured ones (SiO₂ and AlN) to about 1 over (Nb₂O₅), so whether a level near an edge is in a real film's gap isn't settled.", "check_against_measurements": "We found no measured level of an identified defect in an amorphous nitride. In HSE06, eleven vertical levels in amorphous oxides were 0.9 eV from measured absorption, photoemission and detrapping energies (root mean square), which misses our bar of 0.6, though an absorption also has the attraction that these leave out. The error in a change was 1.2 eV, against 2.1 for predicting none. HSE06's thermodynamic levels in two silicate glasses failed against redox potentials in melts: under 80% of pairs were in order, and changes were worse than predicting none. A melt compensates each charge and these cells don't, and the errors follow the defect's charge, by about 1 eV for each unit.", "definitions": "A level is the Fermi level at which two relaxed charges are equal in energy, whatever barrier lies between them. A vertical level keeps the atoms of its first charge, and has no attraction between electron and hole. Each method's edges are its own highest filled and lowest empty levels of the same cell with nothing added. They can be tail states, and they and the film's own traps can lie on the miscoordinated atoms that a fast quench leaves. U is the level at which a charge gains an electron less that at which it loses one. It is given only at sites where every carrier is on or beside the defect, so its mean needn't be the difference of the mean levels. A carrier counts as spread if under about half of it lies in a sphere of 15 atoms' volume. So small a cell can't hold a shallow, hydrogen-like state. A state with no unpaired electron is spin-restricted. Each method has its own state of each charge, which is the lowest that it found, except that one with a spread carrier has to be 0.7 eV lower to count, and one with a carrier trapped elsewhere 0.5 eV. Charges that weren't tried can be lower, as the film itself can trap further carriers. A bond is any contact within 0.45 Å of the covalent radii's sum that no third atom bridges at over 80°. Formation energies have the Fermi level at the method's own valence edge, and exchange atoms with H₂ molecules. They leave out what the glass itself gained, where undoing the defect shows a gain. An atom's spin or share is that in its Voronoi cell.", "charges_tried": ["+1", "0", "−1"], "site": "6 of 12", "place_angstrom": [1.85, 4.74, 2.86], "the_host_cells_atoms_by_number_of_bonds_in_r2scan": {"N": {"2": 1, "3": 60, "4": 3}, "Si": {"4": 46, "5": 2}}, "structure_before_relaxing_made_from_the_r2scan_host": {"lattice_angstrom": [[10.866, -0.088, 0.295], [-0.088, 10.494, 0.04], [0.295, 0.04, 10.724]], "positions_angstrom": {"N1": [0.56, 8.47, 8.02], "N2": [6.77, 1.31, 4.65], "N3": [5.46, 4.02, 6.15], "N4": [11.08, 0.32, 6.67], "N5": [6.6, 5.44, 7.87], "N6": [0.58, 2.93, 6.94], "N7": [1.44, 10.17, 0.39], "N8": [7.88, 6.0, 10.3], "N9": [8.5, 2.17, 2.71], "N10": [9.16, 0.1, 4.57], "N11": [7.4, 5.54, 5.11], "N12": [8.8, 4.0, 6.97], "N13": [10.14, 1.67, 0.5], "N14": [2.56, 9.46, 6.2], "N15": [0.53, 8.18, 5.36], "N16": [10.78, 8.97, 2.85], "N17": [2.85, 3.93, 5.92], "N18": [7.27, 5.29, 2.46], "N19": [3.77, 9.6, 8.88], "N20": [6.74, 8.08, 8.52], "N21": [9.9, 2.83, 4.82], "N22": [2.49, 5.02, 10.79], "N23": [3.82, 8.86, 0.98], "N24": [2.73, 0.16, 2.77], "N25": [8.17, 10.1, 2.03], "N26": [4.64, 6.51, 2.17], "N27": [5.17, 9.72, 3.69], "N28": [9.37, 2.07, 8.68], "N29": [5.74, 4.02, 1.01], "N30": [5.74, 1.39, 2.04], "N31": [5.2, 10.49, 7.02], "N32": [3.22, 2.82, 1.86], "N33": [2.08, 2.42, 10.16], "N34": [2.97, 1.57, 7.5], "N35": [4.16, 4.04, 8.75], "N36": [0.48, 3.46, 2.01], "N37": [10.99, 0.88, 2.86], "N38": [0.36, 0.39, 8.91], "N39": [8.87, 3.8, 0.54], "N40": [10.94, 6.4, 10.22], "N41": [3.0, 8.14, 3.52], "N42": [2.31, 6.0, 8.01], "N43": [2.71, 6.46, 5.18], "N44": [4.73, 4.79, 3.91], "N45": [5.19, 7.09, 4.96], "N46": [8.89, 6.88, 6.83], "N47": [2.33, 7.55, 10.11], "N48": [9.02, 7.32, 1.6], "N49": [9.65, 6.61, 4.09], "N50": [7.03, 9.1, 5.88], "N51": [7.68, 1.71, 10.8], "N52": [6.64, 2.66, 8.36], "N53": [9.05, 9.47, 7.54], "N54": [0.88, 6.53, 1.98], "N55": [0.31, 5.39, 5.89], "N56": [9.08, 8.6, 9.98], "N57": [6.46, 8.27, 0.68], "N58": [6.57, 10.36, 9.38], "N59": [4.82, 1.87, 10.21], "N60": [4.96, 6.52, 9.99], "N61": [7.26, 7.85, 3.43], "N62": [4.25, 1.96, 4.33], "N63": [1.7, 2.18, 4.42], "N64": [8.2, 1.24, 6.52], "Si65": [0.89, 9.34, 6.56], "Si66": [2.95, 9.13, 10.43], "Si67": [10.32, 6.74, 5.67], "Si68": [1.88, 3.47, 0.88], "Si69": [6.73, 0.32, 6.06], "Si70": [2.07, 5.41, 6.33], "Si71": [3.76, 9.37, 2.68], "Si72": [5.75, 5.49, 5.22], "Si73": [10.85, 1.45, 8.01], "Si74": [4.27, 3.53, 5.05], "Si75": [6.41, 1.53, 9.67], "Si76": [9.79, 2.87, 1.7], "Si77": [5.62, 3.99, 7.84], "Si78": [1.17, 6.35, 0.41], "Si79": [3.48, 2.45, 9.13], "Si80": [1.11, 10.22, 2.11], "Si81": [9.62, 10.22, 3.07], "Si82": [3.46, 5.54, 9.41], "Si83": [9.39, 6.96, 10.65], "Si84": [1.24, 7.14, 8.8], "Si85": [5.44, 9.52, 8.44], "Si86": [6.53, 6.42, 9.26], "Si87": [8.01, 6.3, 3.68], "Si88": [8.48, 1.75, 4.43], "Si89": [5.54, 5.07, 2.37], "Si90": [2.92, 1.78, 3.28], "Si91": [7.44, 4.7, 0.83], "Si92": [7.69, 8.43, 1.91], "Si93": [6.12, 8.46, 4.52], "Si94": [4.84, 7.47, 0.77], "Si95": [11.19, 2.34, 3.77], "Si96": [7.95, 5.44, 6.74], "Si97": [9.18, 2.37, 10.31], "Si98": [10.43, 7.3, 2.68], "Si99": [4.79, 2.54, 1.08], "Si100": [10.35, 3.78, 6.24], "Si101": [3.87, 6.66, 3.83], "Si102": [8.17, 2.56, 7.61], "Si103": [7.41, 8.99, 9.97], "Si104": [7.93, 8.29, 7.11], "Si105": [7.45, 1.14, 1.7], "Si106": [10.16, 9.35, 8.9], "Si107": [2.25, 8.09, 5.03], "Si108": [3.48, 10.44, 7.3], "Si109": [5.49, 0.96, 3.66], "Si110": [2.04, 2.47, 6.17], "Si111": [0.99, 1.05, 10.33], "Si112": [9.46, 0.06, 6.2], "H113": [1.85, 4.74, 2.86]}}, "gap_in_hse06_ev": 3.91, "gap_in_r2scan_ev": 3.02, "levels": [{"charges": "+1/0", "above_valence_edge_in_hse06_ev": 2.81, "below_conduction_edge_in_hse06_ev": 1.1, "above_valence_edge_in_r2scan_ev": 2.09, "notes_on_hse06": ["Here a carrier lies mainly on the film's atoms beyond the defect's first neighbours at charge 0, in a trap that the film has anyway or that the defect made."]}, {"charges": "0/−1", "above_valence_edge_in_hse06_ev": 2.83, "below_conduction_edge_in_hse06_ev": 1.09, "above_valence_edge_in_r2scan_ev": 2.1, "notes_on_hse06": ["Here a carrier lies mainly on the film's atoms beyond the defect's first neighbours at charge 0, in a trap that the film has anyway or that the defect made."]}], "vertical_levels": [{"from_charge": "−1", "to_charge": "0", "above_valence_edge_in_hse06_ev": 0.01, "below_conduction_edge_in_hse06_ev": 3.91}], "states_in_hse06": [{"charge": "+1", "unpaired_electrons": 0, "carriers": "on or beside the defect", "lowest_of_the_charges_tried_at_fermi_levels": "below 2.81 eV", "formation_energy_in_hse06_ev": -2.95, "formation_energy_in_r2scan_ev": -2.23, "correction_included_in_hse06_ev": 0.25, "bonds_of_the_added_H": "N at 1.02 Å", "unpaired_electrons_tried_in_either_method": [0], "starts": {"HSE06": 1, "r²SCAN": 16}, "largest_force_ev_per_angstrom": 0.033, "relaxed_positions_of_atoms_that_moved_over_0.15_angstrom": {"H113": [0.79, 5.59, 2.42]}}, {"charge": "0", "unpaired_electrons": 1, "carriers": "some trapped elsewhere in the film", "lowest_of_the_charges_tried_at_fermi_levels": "above 2.81 eV and below 2.83 eV", "formation_energy_in_hse06_ev": -0.14, "formation_energy_in_r2scan_ev": -0.14, "bonds_of_the_added_H": "N at 1.01 Å", "atoms_with_most_spin": [{"atom": "Si85", "spin": 0.56, "from_the_added_atom_angstrom": 7.4, "bonds": "N at 1.75, N at 1.78, N at 1.79 Å"}, {"atom": "N20", "spin": 0.13, "from_the_added_atom_angstrom": 7.3, "bonds": "Si at 1.72, Si at 1.73, Si at 1.74 Å"}, {"atom": "N19", "spin": 0.11, "from_the_added_atom_angstrom": 6.5, "bonds": "Si at 1.76, Si at 1.78, Si at 1.78 Å"}], "other_minima": [{"uncorrected_energy_over_this_in_hse06_ev": 0.8, "unpaired_electrons": 1, "carriers": "on or beside the defect"}], "unpaired_electrons_tried_in_either_method": [1], "starts": {"HSE06": 3, "r²SCAN": 23}, "largest_force_ev_per_angstrom": 0.007, "relaxed_positions_of_atoms_that_moved_over_0.15_angstrom": {"N19": [3.59, 9.84, 8.92], "N20": [7.05, 7.88, 8.59], "Si85": [5.25, 9.46, 8.39], "H113": [0.81, 5.6, 2.42]}}, {"charge": "−1", "unpaired_electrons": 0, "lowest_of_the_charges_tried_at_fermi_levels": "above 2.83 eV", "formation_energy_in_hse06_ev": 2.69, "formation_energy_in_r2scan_ev": 1.97, "correction_included_in_hse06_ev": 0.2, "bonds_of_the_added_H": "Si at 1.47 Å", "unpaired_electrons_tried_in_either_method": [0], "starts": {"HSE06": 1, "r²SCAN": 16}, "largest_force_ev_per_angstrom": 0.029, "relaxed_positions_of_atoms_that_moved_over_0.15_angstrom": {"N43": [2.77, 6.59, 5.43], "N44": [5.0, 4.52, 3.85], "N45": [5.15, 6.96, 4.81], "Si101": [3.64, 6.55, 3.75], "H113": [2.78, 5.46, 3.26]}}]}